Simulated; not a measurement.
{"formula": "Ti3GeC2", "space_group": "P6_3/mmc", "property": "the elastic constants, and the bulk, shear and Young's moduli", "method": {"name": "small strains, starting from the crystal as relaxed in AM05", "program": "VASP 6.6.1", "run_in": "AM05", "as_run": ["VASP strained the relaxed crystal, in AM05."], "in_general": "The cell is strained slightly along each independent direction, its atoms are relaxed, and the elastic constants are read from the stresses, in the ground state's own method and magnetic order. The moduli are Hill's means for a dense polycrystal at 0 K. They say how a perfect crystal gives at first, and nothing of when it yields or breaks. Our DFT code, VASP or ABINIT gives the forces and stresses, and our own scripts fit the constants to them. Outside our DFT code they also relax the atoms, and they correct VASP's stress for its cutoff."}, "notes": ["VASP strained the relaxed crystal, in AM05."], "structure": {"cell": {"a": 3.059, "c": 17.7}, "sites": [["Ti", "2a", 0, 0, 0], ["Ti", "4f", "1/3", "2/3", 0.1326], ["Ge", "2b", 0, 0, 0.25], ["C", "4f", "1/3", "2/3", 0.5715]], "relaxed_in": "AM05", "starting_structure": "a calculated one from the Materials Project"}, "values": {"bulk_modulus_in_GPa": 191, "shear_modulus_in_GPa": 141, "Young's_modulus_in_GPa": 339}, "notes_on_the_results": {"notes": ["Elastic constants in GPa (atoms relaxed under strains of about 2%, x along a and y in the plane of a and b): C₁₁ = 380, C₁₂ = 97.8, C₁₃ = 102, C₃₃ = 351, C₄₄ = 147.", "A polycrystal, by Hill's mean: bulk modulus 191 GPa, shear modulus 141 GPa, Young's modulus 339 GPa, Poisson's ratio 0.20."]}, "run_times": {"this_calculation": ["The learned potential PET-OMat, finite-difference Hessian to precondition DFT's relaxation, 4 runs (12 atoms): 9 s each on 4 vCPUs (Intel Xeon), summing to 36 s.", "VASP, AM05 relaxation in a fixed cell for the elastic constants, 4 runs (12 atoms, 1,444 k-points): from 5.4 min (3 steps) to 45 min (4 steps) on 16 vCPUs (AMD EPYC), summing to 88 min.", "Together these used 24 vCPU-hours."]}}